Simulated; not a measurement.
{"formula": "Y4C7", "space_group": "P2_1/c", "property": "Seebeck coefficient against doping and temperature", "of": {"carriers": "electrons"}, "method": {"name": "Boltzmann equation at a constant relaxation time, on r²SCAN's bands with spin–orbit coupling", "program": "The DFT code and BoltzTraP2 26.3.1", "known_error": "In our tests on 18 doped crystals with gaps under 1 eV in r²SCAN, it missed 76 measured coefficients by 24 μV/K in the median, and nine in ten by under 100. Our checks add no k-points between the lines that a note describes, so a value can occasionally be off by several times what they show, above all where many bands cross near an edge, as in a supercell."}, "notes": ["Each mass is that of one parabolic band with as many electrons and the same conductivity or Seebeck coefficient. Those are of the electrons alone, and count the undoped crystal's own among them.", "The values without an axis are for grains of all orientations side by side. In so low a symmetry the axes are the conductivity's principal ones, which are found anew at each doping and temperature.", "While one sign of carrier conducts, the coefficient depends on how the relaxation time changes with energy, and not on its length. The second set of values has scattering in proportion to the density of states, which in doped crystals missed measurements by more, nearly always falling short, and sometimes had the wrong sign.", "The highest power factor is sought among the dopings of 10¹⁷ to 10²¹ per cm³ that give the coefficient the carriers' own sign, and leave the Fermi level within 0.5 eV of the gap.", "Doping only moves the Fermi level in the static crystal's bands, which is crude at 10²¹ per cm³. Phonon drag and polarons are left out, and whether the crystal can be so doped or so heated isn't calculated.", "The remaining notes are on the crystal's structure and ground state.", "In an intermetallic compound, boride, carbide or silicide of a transition metal, the gap in r²SCAN can be too wide as well as too narrow."], "caution": "Some of these results are doubtful; see the notes after them.", "values": {"net_doping_per_cm3": [1e+18, 1e+19, 1e+20, 1e+21], "seebeck_coefficient_microvolt_per_K": {"300 K": [-583, -387, -204, -64], "600 K": [-677, -482, -288, -111], "900 K": [-238, -502, -332, -144]}, "seebeck_coefficient_with_scattering_by_density_of_states_microvolt_per_K": {"300 K": [-508, -312, -137, -28], "600 K": [-607, -418, -227, -77], "900 K": [2, -427, -283, -113]}, "seebeck_coefficient_by_axis_microvolt_per_K": {"best conducting": {"300 K": [-571, -374, -192, -66], "600 K": [-672, -476, -282, -110], "900 K": [-335, -504, -326, -137]}, "second": {"300 K": [-612, -415, -225, -55], "600 K": [-680, -486, -288, -96], "900 K": [-104, -493, -325, -169]}, "third": {"300 K": [-590, -394, -212, -69], "600 K": [-687, -496, -302, -130], "900 K": [-193, -508, -353, -133]}}, "conductivity_over_relaxation_time_1e18_per_ohm_m_s": {"300 K": [0.03, 0.3, 2.9, 23], "600 K": [0.025, 0.25, 2.4, 20], "900 K": [0.064, 0.22, 2.1, 18]}, "conductivity_over_relaxation_time_by_axis_1e18_per_ohm_m_s": {"best conducting": {"300 K": [0.054, 0.53, 4.9, 36], "600 K": [0.041, 0.41, 4.0, 32], "900 K": [0.092, 0.35, 3.3, 28]}, "second": {"300 K": [0.019, 0.2, 2.0, 18], "600 K": [0.018, 0.18, 1.8, 15], "900 K": [0.05, 0.16, 1.5, 13]}, "third": {"300 K": [0.017, 0.17, 1.6, 14], "600 K": [0.015, 0.15, 1.5, 13], "900 K": [0.049, 0.15, 1.4, 13]}}, "undoped_seebeck_coefficient_microvolt_per_K": {"600 K": 8, "900 K": -54}, "undoped_seebeck_coefficient_with_scattering_by_density_of_states_microvolt_per_K": {"600 K": 390, "900 K": 162}, "undoped_seebeck_coefficient_by_axis_microvolt_per_K": {"best conducting": {"600 K": -244, "900 K": -173}, "second": {"600 K": 299, "900 K": 88}, "third": {"600 K": 67, "900 K": -5}}, "undoped_conductivity_over_relaxation_time_1e18_per_ohm_m_s": {"600 K": 0.0021, "900 K": 0.059}, "undoped_conductivity_over_relaxation_time_by_axis_1e18_per_ohm_m_s": {"best conducting": {"600 K": 0.0027, "900 K": 0.08}, "second": {"600 K": 0.002, "900 K": 0.051}, "third": {"600 K": 0.0017, "900 K": 0.047}}, "undoped_carriers_of_each_sign_per_cm3": {"600 K": 4.1e+16, "900 K": 1.5e+18}, "fermi_level_above_the_conduction_band_bottom_eV": {"300 K": [-0.11, -0.05, 0.02, 0.15], "600 K": [-0.28, -0.16, -0.04, 0.13], "900 K": [-0.42, -0.3, -0.11, 0.1]}, "conductivity_mass_in_electron_masses": {"300 K": [0.94, 0.94, 0.98, 1.2], "600 K": [1.1, 1.1, 1.2, 1.4], "900 K": [1.3, 1.3, 1.4, 1.6]}, "seebeck_mass_in_electron_masses": {"300 K": [2.0, 2.0, 2.1, 2.2], "600 K": [2.1, 2.1, 2.1, 2.0], "900 K": [2.0, 2.0, 2.0, 1.9]}, "highest_power_factor_over_relaxation_time_1e10_W_per_m_K2_s": {"300 K": 14, "600 K": 29, "900 K": 39}, "doping_at_that_power_factor_per_cm3": {"300 K": 3e+20, "600 K": 5e+20, "900 K": 7e+20}, "seebeck_coefficient_at_that_power_factor_microvolt_per_K": {"300 K": -134, "600 K": -166, "900 K": -177}, "gap_of_these_bands_eV": 0.84}, "structure": {"cell": {"a": 3.708, "b": 12.607, "c": 13.778, "beta": 98.74}, "sites": [["Y", "4e", 0.1247, 0.0392, 0.3817], ["Y", "4e", 0.1326, 0.1959, 0.7896], ["Y", "4e", 0.2642, 0.7373, 0.4924], ["Y", "4e", 0.3008, 0.015, 0.1077], ["C", "4e", 0.1674, 0.6405, 0.3243], ["C", "4e", 0.2084, 0.1169, 0.95], ["C", "4e", 0.2456, 0.1101, 0.5484], ["C", "4e", 0.3033, 0.6515, 0.243], ["C", "4e", 0.3749, 0.671, 0.1521], ["C", "4e", 0.4099, 0.5837, 0.7714], ["C", "4e", 0.4147, 0.1043, 0.6396]], "relaxed_in": "r²SCAN", "starting_structure": "a calculated one from the Materials Project"}, "ground_state": {"method": "r²SCAN", "program": "dft", "energy_above_hull_meV_per_atom": 0, "magnetic_order": "none"}, "notes_on_the_results": {"notes": ["The undoped crystal's own electrons and holes change the coefficient by 10 μV/K or more up to 10¹⁹ per cm³ at 900 K, and the second set's often at heavier doping and lower temperature too. Those values hang on the gap, and on giving electrons and holes the same relaxation time. r²SCAN usually makes a gap too narrow. HSE06 gives these bands a gap of 1.19 eV.", "The bands have a gap of 0.84 eV, against a gap of 0.84 eV without spin–orbit coupling.", "The sums count the calculated bands' states within 1.2 eV of the band edges, with BoltzTraP2's limit on the Fermi function's argument (fd._FD_XMAX) set to 60. For the second set, our script finds the mean squared velocity at each energy in bins of 0.005 meV, on up to eight randomly shifted k-meshes.", "BoltzTraP2 interpolated the bands from 1,413 k-points that symmetry leaves distinct, and misses further points near the edges by about 3 meV. The crystal's lattice planes lie up to 13.6 Å apart, so each k-point near a band edge was put on a line of 16 across the zone, at right angles to those planes. As a check, the sums were repeated with lines of half as many, and with a Fourier series that is smoother from one line to the next, each time with other random shifts. That changes the given tables of Seebeck coefficients and conductivities by 4% or less, with a coefficient's size taken as at least 86 μV/K and at most 500.", "The undoped values hang on the gap, and the coefficient above all on the assumption that electrons and holes have the same relaxation time. At 900 K the two sets disagree even in its sign, so the bands alone don't settle it. At 600 K they hold only for a perfect crystal, since a real one's defects can outnumber so few carriers. At 300 K so few carriers cross the gap that they aren't given."]}, "run_times": {"this_property": ["r²SCAN+SOC single point with band energies, 12 runs (44 atoms, 32 k-points): from 91 s (bands at 28 k-points) to 7.0 min (bands at 135 k-points) on 16 vCPUs, summing to 43 min.", "r²SCAN+SOC single point with band energies, 2 runs (44 atoms, 32 k-points): 4 s (bands at 24 k-points) and 6 s (bands at 68 k-points) on one H100 GPU.", "BoltzTraP2, band interpolation and Boltzmann transport, 3 runs (44 atoms, 24 bands): from 32 s to 53 s (both of those: 1,413 irreducible k-points) on 4 vCPUs, summing to 2.0 min.", "Together these used 12 vCPU-hours and 11 s of an H100."]}}